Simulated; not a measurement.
{"formula": "RbTlBe2F8", "space_group": "C2/m", "property": "effective masses", "method": {"name": "r²SCAN without spin–orbit coupling or phonons, as the bare bands' conductivity masses, averaged over each edge's carriers at 300 K", "program": "The DFT code and BoltzTraP2 26.3.1", "known_error": "We have no test on bands as narrow as its holes', whose masses depend strongly on the functional, and whose real carriers often hop as small polarons, while in our tests the electrons' masses of 12 semiconductors were 8% off HSE06's."}, "notes": ["A carrier's mass is the harmonic mean over directions.", "The distance to the next band is the least at one k-point, among the states within 0.1 eV of the edge.", "Coordinates of k are in the reciprocal axes of the conventional cell.", "The remaining notes are on the crystal's structure and ground state.", "The gap of a halide in r²SCAN is typically 25 to 35% too narrow, by our tests."], "values": {"electron_mass_mₑ": 1.6, "electron_masses_by_direction_mₑ": {"along b": 1.1, "along a": 1.4, "normal to the ab plane": 4.6}, "electron_density_of_states_mass_mₑ": 1.6, "effective_density_of_conduction_states_at_300_K_per_cm3": 5.3e+19, "conduction_bottom_at": "Γ", "distance_to_the_next_conduction_band_eV": 4.49, "hole_mass_mₑ": 14, "hole_masses_by_direction_mₑ": {"at 8° from [10−1]": 7.8, "along b": 20, "at 10° from [101]": 32}, "hole_density_of_states_mass_mₑ": 19, "effective_density_of_valence_states_at_300_K_per_cm3": 2.1e+21, "valence_top_at": "zone-boundary point k = (0, 0, 0.5)", "distance_to_the_next_valence_band_eV": 0.0}, "structure": {"cell": {"a": 8.143, "b": 5.425, "c": 8.383, "beta": 95.51}, "sites": [["Rb", "2a", 0, 0, 0], ["Tl", "2c", 0, 0, 0.5], ["Be", "4i", 0.385, 0, 0.7109], ["F", "4i", 0.2653, 0, 0.5507], ["F", "4i", 0.3111, 0, 0.8649], ["F", "8j", 0.0034, 0.2647, 0.3057]], "relaxed_in": "r²SCAN", "starting_structure": "a calculated one from the Alexandria database"}, "ground_state": {"method": "r²SCAN", "program": "dft", "energy_above_hull_meV_per_atom": 40, "magnetic_order": "none"}, "run_times": {"this_property": ["r²SCAN single point with band energies (12 atoms, 50 k-points, bands at 82 k-points): 13 s on 4 vCPUs (Intel Xeon).", "r²SCAN single point with band energies, 4 runs (12 atoms, 50 k-points): from 9 s (bands at 220 k-points) to 14 s (bands at 320 k-points) on 16 vCPUs (Intel Xeon), summing to 45 s.", "BoltzTraP2, band interpolation and Boltzmann transport (12 atoms, 5 bands, 559 irreducible k-points): 6 s on 4 vCPUs (Intel Xeon).", "Together these used 13 vCPU-minutes."]}}